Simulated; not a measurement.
{"formula": "Cs2NaFeCl6", "space_group": "Fm-3m", "property": "the electronic and static permittivities, Born charges and optical vibrations at Γ", "method": {"name": "the dielectric response, starting from the crystal as relaxed in HSE06+D3", "program": "our DFT code", "run_in": "HSE06+D3", "as_run": ["Our DFT code calculated the response to a field and the vibrations at Γ by perturbation theory in HSE06+D3, for the relaxed crystal, in its magnetic order and averaged over that order's domains. The force constants come from a coarser k-mesh than usual, on which soft polar vibrations come out too soft."], "by_quantity": ["birefringence: HSE06+D3, of the electrons alone, at long wavelengths; in size", "refractive index: HSE06+D3, of the electrons alone, at long wavelengths"], "in_general": "Perturbation theory gives the electronic permittivity and, except in most magnets, the Born charges. Where it can't take the ground state's functional, another stands in. Harmonic vibrations give the ions' part. Against measurements, r²SCAN's electronic permittivity was typically 5% off (HSE06's 2%), at worst 31% high or 66% low, and the top frequency 3%. Across 120 crystals, r²SCAN's static permittivity was typically 4% off below 20, and 21% above. Our DFT code gives the electrons' response and force constants. A repeat uses VASP. Our own scripts take slopes where runs give only forces or Berry phases, impose symmetry and sum rules, find the modes, and apply Gonze and Lee's formulas."}, "notes": ["Our DFT code calculated the response to a field and the vibrations at Γ by perturbation theory in HSE06+D3, for the relaxed crystal, in its magnetic order and averaged over that order's domains. The force constants come from a coarser k-mesh than usual, on which soft polar vibrations come out too soft."], "values": {"electronic_permittivity": 3.02, "static_permittivity": 7.4, "refractive_index": 1.739, "birefringence": 0, "lowest_optical_vibration_at_Γ_in_cm⁻¹": 55, "highest_vibration_at_Γ_without_the_longitudinal_shift_in_cm⁻¹": 303, "highest_vibration_at_Γ_with_the_longitudinal_shift_in_cm⁻¹": 310}, "structure": {"cell": {"a": 10.241}, "sites": [["Cs", "8c", 0.25, 0.25, 0.25], ["Na", "4a", 0, 0, 0], ["Fe", "4b", 0.5, 0.5, 0.5], ["Cl", "24e", 0.2673, 0, 0]], "relaxed_in": "HSE06+D3", "starting_structure": "a measured one from the Crystallography Open Database"}, "notes_on_the_results": {"notes": ["Electronic permittivity ε∞, with the ions held: 3.02. Well below the gap and above the vibrations, the mean gives a refractive index of 1.739.", "Born charges in e, as means over directions: Cs +1.33, Na +1.42, Fe +3.22, Cl −1.22 (principal values −2.00, −0.83 and −0.83).", "Static permittivity, with the ions free and the cell held: 7.42. Of the 4.40 that the ions add to the mean, 2.25 comes from the vibration at 134 cm⁻¹ (kinetic energy 48% Na and 43% Cl), 1.23 from that at 72 cm⁻¹ (52% Cs, 30% Cl and 13% Fe) and 0.92 from that at 264 cm⁻¹ (61% Cl and 39% Fe). The polar vibrations' mean frequency, weighted by what each adds and taken over inverse squares, is 108 cm⁻¹.", "Optical vibrations at Γ, without the longitudinal shift, in cm⁻¹: 55 (×3), 55 (×3), 72* (×3), 111 (×3), 134* (×3), 163 (×3), 187 (×2), 199* (×3), 264* (×3), 303. Those marked * are infrared-active. The lowest one's kinetic energy is 99% Cs, and the highest one's 100% Cl. With the field that a long polar wave brings, the highest frequency in any direction is 310 cm⁻¹, and that vibration's kinetic energy is 56% Cl and 41% Fe."]}, "run_times": {"this_calculation": ["Our DFT code, HSE06+D3 DFPT Γ-point phonons with their ground state (20 atoms, 8 k-points, spin-polarised): 32 min on 32 vCPUs (AMD EPYC).", "Our DFT code, HSE06 single point (20 atoms, 8 k-points, spin-polarised): 22 s on 16 vCPUs (Intel Xeon).", "Our DFT code, HSE06 DFPT permittivity and Born charges with their ground state (20 atoms, 8 k-points, spin-polarised): 5.7 min on 32 vCPUs (AMD EPYC).", "Together these used 20 vCPU-hours."]}}